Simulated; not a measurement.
{"formula": "La2CoRu", "space_group": "P2_1/m", "property": "electric field gradients and quadrupole couplings", "method": {"name": "r²SCAN", "program": "dft", "known_error": "In our tests on 74 crystals, none a known magnet or with a U, 83 quadrupole couplings lay typically 10% from the measured ones, but small ones can be far off, and in four salts with nearly degenerate d orbitals Fe's Mössbauer splittings were mostly 1.6 to 3 times too large."}, "notes": ["The gradients are for atoms at rest. Vzz is the tensor's principal value of largest size. A coupling is the size of eQVzz/h, for the isotope's tabulated quadrupole moment Q (Stone, IAEA, INDC(NDS)-0833, 2021). A site's number counts its element's sites in the structure's order.", "The gradients are those of the magnetic state, whose order, uneven filling of the orbitals or slight distortion can give a site a gradient or an asymmetry that the structure's symmetry forbids. Where it makes a site's atoms differ, the largest is given. An NQR line leaves out the hyperfine field of that order, which would split it.", "The remaining notes are on the crystal's structure and ground state.", "r²SCAN puts the magnetic metals Cr, Fe and Co too low in energy beside many of their compounds, so one that has been made can seem unstable, most of all where that element is among its competing phases.", "r²SCAN can give a metal moments that are too large, or that the real one lacks, and can choose the wrong order."], "caution": "Some of these results are doubtful; see the notes after them.", "values": {"sites": {"La1": {"Vzz_1e21_V_per_m2": 4.75, "asymmetry": 0.65, "isotope": "139La", "quadrupole_coupling_size_MHz": 23.7, "highest_NQR_line_MHz": 4.84}, "La2": {"Vzz_1e21_V_per_m2": 4.85, "asymmetry": 0.53, "isotope": "139La", "quadrupole_coupling_size_MHz": 24.2, "highest_NQR_line_MHz": 5.03}, "Co": {"Vzz_1e21_V_per_m2": -5.7, "asymmetry": 0.12, "Vzz_axis": "at 58° to its shortest bond (to Ru)", "isotope": "59Co", "quadrupole_coupling_size_MHz": 57.9, "highest_NQR_line_MHz": 12.4}, "Ru": {"Vzz_1e21_V_per_m2": 7.12, "asymmetry": 0.91, "isotope": "101Ru", "quadrupole_coupling_size_MHz": 79.2, "highest_NQR_line_MHz": 21.3}}}, "structure": {"cell": {"a": 6.213, "b": 4.085, "c": 8.548, "beta": 113.83}, "sites": [["La", "2e", 0.2044, 0.25, 0.4264], ["La", "2e", 0.7113, 0.25, 0.9331], ["Co", "2e", 0.6743, 0.25, 0.2765], ["Ru", "2e", 0.1608, 0.25, 0.7773]], "relaxed_in": "r²SCAN", "starting_structure": "a calculated one from the Alexandria database"}, "ground_state": {"method": "r²SCAN", "program": "dft", "energy_above_hull_meV_per_atom": 165, "magnetic_order": "antiferromagnetic"}, "notes_on_the_results": {"notes": ["By Löwdin's projections, Co's d orbitals hold 7.72 electrons, and dxy + dx²−y² − (dxz + dyz)/2 − dz² is −0.18, with z along the axis of Vzz. These counts move charge from anions to cations, so they compare only between sites with like neighbours, and to about 0.03 electron. A positive imbalance makes Vzz more positive, but uneven p orbitals, which aren't counted, often outweigh it.", "At La1, La2 and Ru, a coarser mesh of k-points may change the gradient by up to a quarter, or by 0.04 × 10²¹ V/m² where it is small.", "Where the asymmetry is near 1, Vzz's sign and axis say little."]}, "run_times": {"this_property": ["r²SCAN single point with electric field gradients, 2 runs (16 atoms, spin-polarised): 2.4 min (240 k-points) and 3.2 min (480 k-points) on 16 vCPUs.", "r²SCAN single point (16 atoms, 240 k-points, spin-polarised): 2.8 min on 16 vCPUs (Intel Xeon).", "Together these used 2.2 vCPU-hours."]}}